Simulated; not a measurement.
{"formula": "MgTe2", "space_group": "Pa-3", "property": "point defect", "of": {"defect": "N on Te's site"}, "method": {"name": "HSE06 supercell at one k-point, with the atoms held where r²SCAN+rVV10 left them after a search in PBEsol, and corrected for its size", "program": "VASP 6.6.1, with our DFT code for the band gap and the permittivities, and pydefect 0.10.1 for the correction", "known_error": "Only two deep acceptors' levels were checked, which were 0.06 and 0.13 eV deeper than measured."}, "notes": ["Charges from +1 to −1 were calculated, in a supercell of 48 atoms whose images lie 12.2 Å apart. There, at one mean-value k-point, away from Γ, VASP relaxed six defect structures with PBEsol, and then, with r²SCAN+rVV10, the best at each charge that the defect held. A relaxation stops, often at its first step in the second functional, once it is predicted to gain under 4 meV more in the first or 8 meV in the second, and that gain is counted. One that runs out of steps may have up to 50 meV left. The size correction (after Kumagai and Oba) uses a static permittivity of 12.5.", "Only the nearest neighbours are listed, so longer bonds may be left out.", "A shallow level's depth isn't the hybrid's own, since the model takes its mass and permittivity from the study in r²SCAN.", "The remaining notes are on the crystal's structure and ground state.", "The gap in r²SCAN+rVV10 is typically 20 to 30% too narrow, by our tests."], "caution": "Some of these results are doubtful; see the notes after them.", "structure": {"cell": {"a": 7.044}, "sites": [["Mg", "4a", 0, 0, 0], ["Te", "8c", 0.3868, 0.3868, 0.3868]], "relaxed_in": "r²SCAN+rVV10", "starting_structure": "a measured one from the Crystallography Open Database"}, "values": {"host_band_gap_eV": 1.82, "stable_charges": [0, -1], "transition_levels": [{"charges": "0/-1", "above_valence_band_eV": 0.05, "below_conduction_band_eV": 1.77, "kind": "shallow acceptor"}]}, "ground_state": {"method": "r²SCAN+rVV10", "program": "our DFT code", "energy_above_hull_meV_per_atom": 0, "magnetic_order": "none"}, "notes_on_the_results": {"notes": ["VASP then ran HSE06 on two of the defect's structures and on the perfect cell, with the atoms held. Those are the states that were stable in r²SCAN or might become so, and the hybrid hasn't tested any other charge. The valence-band top is the perfect cell's highest level, moved by r²SCAN's step from its k-point to the true top, and the gap of 1.8 eV is HSE06's by our DFT code. These values leave out spin–orbit coupling, which narrows the ground state's gap by 0.07 eV.", "As the Fermi level rises through the gap, the defect's charge goes from 0 to −1. (0/−1) is shallow: no deeper state of its hole was found, and a hydrogen-like model with a calculated band mass of 0.56 free-electron masses binds it by roughly 0.049 eV. No positive state was found to be stable in the gap.", "Counting from the valence-band top, the study from r²SCAN+rVV10's energies, in the same gap, has (0/−1) shallow, about 0.049 eV from the valence-band top by a hydrogen-like model.", "At a charge of −1, it has 3 Mg at 2.10 Å and 1 Te at 2.13 Å, where Te had 1 Te at 2.76 Å and 3 Mg at 2.95 Å, and 3 Mg atoms have moved 0.9 Å towards the defect's site.", "In HSE06 some of the charge is in a band at a charge of 0, so that state is left out.", "These further numbers aren't settled. A state at a charge of 0 isn't counted, since some of the charge is in a band. If it is counted, then by HSE06's own states, at 0 and −1, (0/−1) lies 0.27 eV above the valence-band top. The energy of so spread a hole depends on the cell. At its one k-point, the perfect crystal's highest filled level lies 0.00 eV below the valence-band top, and the hole gains up to 0.09 eV by exchange with itself."]}, "run_times": {"this_property": ["Our DFT code, r²SCAN single point, 2 runs (12 atoms): 5 s (32 k-points) and 13 s (108 k-points) on 4 vCPUs.", "Our DFT code, r²SCAN single point with band energies, 3 runs (12 atoms): from 7 s (32 k-points, bands at 9 k-points) to 11 s (32 k-points, bands at 33 k-points) on 4 vCPUs, summing to 26 s.", "Our DFT code, HSE06 single point with band energies (12 atoms, 54 k-points, bands at 1 k-point): 61 s on 16 vCPUs (AMD EPYC).", "Our DFT code, r²SCAN DFPT Γ-point phonons, permittivity and Born charges with their ground state (12 atoms, 5×5×5 k-mesh, further k-points of its own for the field's response): 54 s on 16 vCPUs (AMD EPYC).", "pydefect, finite-size charge corrections, 6 runs: 2 to 3 s each on 4 vCPUs (AMD EPYC), summing to 13 s.", "Its runs, timed or not, include those on the perfect crystal, and the semilocal search for the defect's structures."]}}